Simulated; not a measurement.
{"series": "H that takes the H off one passivated site (at H100, a dangling bond on In, backed by two As and one O) in a stack of HfO₂ on In-terminated InAs(001), by that H", "what_changes": "that H", "about": "These values are gathered from the members' own records, and the series may have further members that aren't given here. A pair of members is compared in the methods that have both. The methods disagree on it if two put it in opposite orders, each by more than any stated margin, and it's otherwise too close to tell if one is within that margin. Signs are counted likewise. A percentage is null where the mean size is within the margin. Agreement between methods doesn't show that they're right.", "quantities": [{"quantity": "the barrier from the start, in eV", "methods_and_checks": ["Plane-wave PAW DFT, with waves that fade out about a cutoff of 510 eV and end at 561, the one k-point (¼, ¼, ¼) and 0.01 eV of Gaussian smearing. A learned potential proposed each route, and r²SCAN and HSE06 each relaxed its ends and its elastic band, unless a member's note says otherwise. The other hybrids are single points on HSE06's path, and the other functionals on r²SCAN's. Each member has its own lowest route, so the partner atoms can differ, as well as what the series changes. A route has a start and an end. Each is this route's own local minimum, with the reactants or the products side by side, and their lowest form can lie well under it. A site alone was relaxed once from the clean stack's structure, with no search for lower forms. Against 10 measured activation energies of H₂'s reaction with dangling bonds and of the H's loss, with zero-point terms, HSE06 was 0.35 eV off on average (16% of their size). That missed our marks, but beat predicting no change between like cases. The others' mean misses were: HISS 0.36 eV (17%), r²SCAN 0.39 eV (18%). At the Si and Ge of a channel, its barriers counted from H₂ in the gas were on average 0.33 eV too low (21%), and its energies to free an H atom 0.48 eV too high (18%). Some of the measured barriers count from H₂ dissolved in the oxide, which could move that first error by 0.1 eV (6%) either way. Those are all in Si, SiGe, SiC or SiO₂, and no other material's, passivant's or step's energy was checked. "], "members": [{"member": "H in a bond of the channel, with the charge +1", "note": "The step is In–H + H in a bond of the channel → bare In + H₂, in a cell of charge +1. In HSE06 and r²SCAN H229 starts on As79 alone, and not midway in a bond. The two paths differ in whether In1–O193 changes, so some of the functionals' spread may come from that.", "HSE06": 0.79, "HISS": 0.93, "r²SCAN": 0.74}, {"member": "a proton on an anion", "note": "The step is In–H + H on an anion → bare In + H₂, in a cell of charge +1. In HSE06 In88 doesn't end bare, but bonded to O95 too. In HSE06 the program warned that an end may lie above its minimum, which would make the barrier from it too low. The two paths differ in whether In1–O193 changes, so some of the functionals' spread may come from that.", "HSE06": 0.83, "HISS": 0.95, "r²SCAN": 0.69}], "agreement": {"margin": 0.05, "all methods": {"on_each_member's_sign": {"agree": 2, "disagree": 0}, "on_each_pair's_order": {"agree": 0, "disagree": 0, "too_close_to_tell": 1}}, "HISS against HSE06": {"on_each_member's_sign": {"agree": 2, "disagree": 0}, "on_each_pair's_order": {"agree": 0, "disagree": 0, "too_close_to_tell": 1}, "mean_difference": 0.13, "mean_absolute_difference_as_percent_of_the_mean_size": 16.0, "mean_absolute_difference_in_changes_between_members_as_percent_of_their_mean_size": null}, "r²SCAN against HSE06": {"on_each_member's_sign": {"agree": 2, "disagree": 0}, "on_each_pair's_order": {"agree": 0, "disagree": 0, "too_close_to_tell": 1}, "mean_difference": -0.095, "mean_absolute_difference_as_percent_of_the_mean_size": 11.7, "mean_absolute_difference_in_changes_between_members_as_percent_of_their_mean_size": null}}}, {"quantity": "the reverse barrier, in eV", "methods_and_checks": ["Plane-wave PAW DFT, with waves that fade out about a cutoff of 510 eV and end at 561, the one k-point (¼, ¼, ¼) and 0.01 eV of Gaussian smearing. A learned potential proposed each route, and r²SCAN and HSE06 each relaxed its ends and its elastic band, unless a member's note says otherwise. The other hybrids are single points on HSE06's path, and the other functionals on r²SCAN's. Each member has its own lowest route, so the partner atoms can differ, as well as what the series changes. A route has a start and an end. Each is this route's own local minimum, with the reactants or the products side by side, and their lowest form can lie well under it. A site alone was relaxed once from the clean stack's structure, with no search for lower forms. Against 10 measured activation energies of H₂'s reaction with dangling bonds and of the H's loss, with zero-point terms, HSE06 was 0.35 eV off on average (16% of their size). That missed our marks, but beat predicting no change between like cases. The others' mean misses were: HISS 0.36 eV (17%), r²SCAN 0.39 eV (18%). At the Si and Ge of a channel, its barriers counted from H₂ in the gas were on average 0.33 eV too low (21%), and its energies to free an H atom 0.48 eV too high (18%). Some of the measured barriers count from H₂ dissolved in the oxide, which could move that first error by 0.1 eV (6%) either way. Those are all in Si, SiGe, SiC or SiO₂, and no other material's, passivant's or step's energy was checked. "], "members": [{"member": "H in a bond of the channel, with the charge +1", "note": "The step is In–H + H in a bond of the channel → bare In + H₂, in a cell of charge +1. In HSE06 and r²SCAN H229 starts on As79 alone, and not midway in a bond. The two paths differ in whether In1–O193 changes, so some of the functionals' spread may come from that.", "HSE06": 0.91, "HISS": 0.91, "r²SCAN": 0.92}, {"member": "a proton on an anion", "note": "The step is In–H + H on an anion → bare In + H₂, in a cell of charge +1. In HSE06 In88 doesn't end bare, but bonded to O95 too. In HSE06 the program warned that an end may lie above its minimum, which would make the barrier from it too low. The two paths differ in whether In1–O193 changes, so some of the functionals' spread may come from that.", "HSE06": 0.16, "HISS": 0.19, "r²SCAN": 0.14}], "agreement": {"margin": 0.05, "all methods": {"on_each_member's_sign": {"agree": 2, "disagree": 0}, "on_each_pair's_order": {"agree": 1, "disagree": 0}}, "HISS against HSE06": {"on_each_member's_sign": {"agree": 2, "disagree": 0}, "on_each_pair's_order": {"agree": 1, "disagree": 0}, "mean_difference": 0.015, "mean_absolute_difference_as_percent_of_the_mean_size": 2.8, "mean_absolute_difference_in_changes_between_members_as_percent_of_their_mean_size": 4.0}, "r²SCAN against HSE06": {"on_each_member's_sign": {"agree": 2, "disagree": 0}, "on_each_pair's_order": {"agree": 1, "disagree": 0}, "mean_difference": -0.005, "mean_absolute_difference_as_percent_of_the_mean_size": 2.8, "mean_absolute_difference_in_changes_between_members_as_percent_of_their_mean_size": 4.0}}}, {"quantity": "the reaction energy, in eV", "methods_and_checks": ["Plane-wave PAW DFT, with waves that fade out about a cutoff of 510 eV and end at 561, the one k-point (¼, ¼, ¼) and 0.01 eV of Gaussian smearing. A learned potential proposed each route, and r²SCAN and HSE06 each relaxed its ends and its elastic band, unless a member's note says otherwise. The other hybrids are single points on HSE06's path, and the other functionals on r²SCAN's. Each member has its own lowest route, so the partner atoms can differ, as well as what the series changes. A route has a start and an end. Each is this route's own local minimum, with the reactants or the products side by side, and their lowest form can lie well under it. A site alone was relaxed once from the clean stack's structure, with no search for lower forms. Against 10 measured activation energies of H₂'s reaction with dangling bonds and of the H's loss, with zero-point terms, HSE06 was 0.35 eV off on average (16% of their size). That missed our marks, but beat predicting no change between like cases. The others' mean misses were: HISS 0.36 eV (17%), r²SCAN 0.39 eV (18%). At the Si and Ge of a channel, its barriers counted from H₂ in the gas were on average 0.33 eV too low (21%), and its energies to free an H atom 0.48 eV too high (18%). Some of the measured barriers count from H₂ dissolved in the oxide, which could move that first error by 0.1 eV (6%) either way. Those are all in Si, SiGe, SiC or SiO₂, and no other material's, passivant's or step's energy was checked. "], "members": [{"member": "H in a bond of the channel, with the charge +1", "note": "The step is In–H + H in a bond of the channel → bare In + H₂, in a cell of charge +1. In HSE06 and r²SCAN H229 starts on As79 alone, and not midway in a bond. The two paths differ in whether In1–O193 changes, so some of the functionals' spread may come from that.", "HSE06": -0.11, "HISS": 0.02, "r²SCAN": -0.18}, {"member": "a proton on an anion", "note": "The step is In–H + H on an anion → bare In + H₂, in a cell of charge +1. In HSE06 In88 doesn't end bare, but bonded to O95 too. In HSE06 the program warned that an end may lie above its minimum, which would make the barrier from it too low. The two paths differ in whether In1–O193 changes, so some of the functionals' spread may come from that.", "HSE06": 0.67, "HISS": 0.76, "r²SCAN": 0.55}], "agreement": {"margin": 0.05, "all methods": {"on_each_member's_sign": {"agree": 1, "disagree": 0, "too_close_to_tell": 1}, "on_each_pair's_order": {"agree": 1, "disagree": 0}}, "HISS against HSE06": {"on_each_member's_sign": {"agree": 1, "disagree": 0, "too_close_to_tell": 1}, "on_each_pair's_order": {"agree": 1, "disagree": 0}, "mean_difference": 0.11, "mean_absolute_difference_as_percent_of_the_mean_size": 28.2, "mean_absolute_difference_in_changes_between_members_as_percent_of_their_mean_size": 5.1}, "r²SCAN against HSE06": {"on_each_member's_sign": {"agree": 2, "disagree": 0}, "on_each_pair's_order": {"agree": 1, "disagree": 0}, "mean_difference": -0.095, "mean_absolute_difference_as_percent_of_the_mean_size": 24.4, "mean_absolute_difference_in_changes_between_members_as_percent_of_their_mean_size": 6.4}}}]}